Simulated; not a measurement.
{"material": "amorphous Ge₄₄S₃₂Te₂₄", "family": "selector and phase-change alloys", "design": {"base": "Ge", "second": "Te", "second_percent": 24, "third": "S", "third_percent": 32, "fourth": null, "fourth_percent": 0}, "nominal_atomic_percent": {"Ge": 44.0, "S": 32.0, "Te": 24.0}, "method": "One cell of this glass, which learned potentials quenched from the melt and DFT then relaxed. One cell's values scatter about the glass's. The melts were cooled under a load, which was chosen to bring six trial glasses near their measured densities. So fast a quench leaves more disorder than a real glass has, and the composition may really crystallise or unmix. VASP then calculated the cells in r²SCAN+rVV10 at one k-point, without spin. A cell counts as relaxed if no force is over 0.15 eV/Å. A learned potential proposes how the ions follow a strain or a field, and directions in which it slides are pinned. That can leave one cell's modulus a fifth too high. The moduli are Voigt's averages, an upper bound. Neighbours are counted within 0.4 Å of the sum of their covalent radii but not across four-membered rings, and their means are over the atoms. The mean bond length averages each kind of bond's median. The formation energy is from the elements' crystals and molecules, whose runs had their own cutoff and k-meshes, with no correction. The electrons' responses are plain r²SCAN's. The spectrum is of independent electrons on a finer mesh, with the empty bands raised by HSE06's shift. Tauc's line is fitted where α is 100,000 to 400,000 per cm. The index is at 1550 nm, from that spectrum alone. The index leaves out the defects' absorption, below the Tauc gap or under 0.25 eV in r²SCAN. From that cut up to the foot of the range of Tauc's fit, or to 0.2 eV above the cut if that is higher, ε₂ is capped by a curve of Tauc's form, (1 − cut/E)², which is scaled to meet the spectrum there, so that ε₂ falls to zero with no step. That shape is a choice. The cut, and the share of ε₂ that the cap keeps, are the whole glass's. A nearly gapless cell's index can be a fifth from the others'.", "check_against_measurements": {"summary": "Against measurements on chalcogenide films and glasses, this method's mean error, and its root-mean-square error in a change, were: density 3% low and 4% (32 cases, and 1 with no value); Young's modulus 14% low and 20% (32 cases); index 7% high and 11% (18 cases); dielectric constant κ 4% high and 24% (8 cases, and 2 with no value); Tauc gap 22% low and 29% (27 cases). Over amorphous materials of all sorts, they were 1% high and 2% for 50 bond lengths, and 1% high and 13% for 53 coordination numbers. Between like materials the Tauc gap did no better than predicting no change. There were too few cases to judge dielectric constant κ. No formation energy or thermal conductivity was compared. The check didn't have the cap on the spectrum, so the errors with that are untested.", "properties": {"density": {"bar": "met", "least_change_taken_as_resolved": "10%"}, "Young's modulus": {"bar": "missed, with an error in a change of 20%, against a bar of 13% and 44% for predicting no change", "least_change_taken_as_resolved": "22%"}, "refractive index": {"bar": "missed, with an error in a change of 11%, against a bar of 3.5% and 22% for predicting no change", "least_change_taken_as_resolved": "13%"}, "mean bond length": {"bar": "missed, with an error in a change of 2.7% among films, against a bar of 2% and 22% for predicting no change", "least_change_taken_as_resolved": "4%"}, "mean coordination number": {"bar": "missed, with an error in a change of 13% (15% among films), against a bar of 10% and 69% for predicting no change", "least_change_taken_as_resolved": "17%"}}, "failed": {"Tauc gap, between like materials": "an error in a change of 29%, against a bar of 9% and 24% for predicting no change"}}, "atoms_in_the_cell": {"Ge": 44, "S": 32, "Te": 24}, "density_g_per_cm3": 4.469, "youngs_modulus_gpa": null, "mean_coordination": 2.92, "mean_bond_length_angstrom": 2.506, "formation_energy_ev_per_atom": -0.097, "refractive_index": 3.492, "tauc_gap_ev": null, "bulk_modulus_gpa": null, "shear_modulus_gpa": null, "hse06_gap_between_levels_at_gamma_ev": 0.54, "failures": ["It gave no response to a field. Its gap in r²SCAN is under 0.25 eV, which is too narrow for a finite field."], "structure_from_the_learned_potential": {"cubic_cell_side_angstrom": 13.966, "positions_angstrom": {"Ge": [[11.829, 13.647, 10.565], [5.687, 7.702, 12.644], [1.93, 2.355, 12.948], [12.771, 8.825, 1.25], [0.091, 0.153, 6.98], [4.885, 12.9, 3.173], [1.812, 5.958, 8.036], [5.244, 4.298, 5.761], [3.585, 0.328, 6.632], [9.971, 3.398, 12.54], [11.325, 3.964, 2.695], [7.682, 5.799, 8.076], [10.349, 11.299, 7.674], [2.499, 13.832, 3.392], [1.682, 11.051, 4.99], [10.513, 7.47, 9.807], [1.703, 3.452, 5.738], [4.374, 3.041, 2.351], [4.12, 3.484, 12.629], [8.683, 3.974, 4.626], [13.134, 3.914, 9.164], [8.31, 12.487, 10.171], [4.944, 9.78, 1.151], [6.68, 12.674, 7.017], [12.011, 6.004, 12.515], [3.633, 9.783, 10.595], [1.495, 12.602, 12.068], [12.503, 9.733, 10.919], [6.114, 2.144, 12.12], [8.573, 9.428, 7.681], [0.692, 8.243, 10.405], [9.329, 0.266, 13.039], [11.089, 10.153, 3.704], [6.013, 12.789, 13.602], [1.728, 11.783, 8.646], [8.28, 11.87, 3.018], [0.903, 1.23, 4.935], [10.371, 0.659, 4.457], [13.888, 7.977, 3.391], [3.285, 7.121, 13.317], [6.695, 7.715, 4.717], [1.234, 5.625, 0.557], [12.302, 12.25, 2.767], [6.234, 5.154, 10.323]], "S": [[3.474, 11.906, 6.022], [3.405, 12.003, 10.452], [1.215, 0.948, 11.433], [4.492, 4.57, 0.577], [6.964, 2.983, 10.275], [10.545, 11.585, 10.086], [10.78, 7.948, 11.977], [5.803, 0.126, 1.434], [9.273, 10.795, 4.842], [11.992, 8.768, 8.763], [10.619, 5.061, 4.589], [13.64, 7.355, 13.653], [3.349, 8.284, 1.36], [2.233, 8.976, 12.15], [1.487, 11.891, 2.898], [5.721, 9.132, 10.833], [7.169, 6.068, 12.213], [0.303, 3.894, 13.212], [9.215, 2.325, 3.182], [0.732, 5.944, 10.124], [5.232, 10.656, 3.189], [5.319, 0.027, 8.159], [4.299, 11.366, 13.666], [5.569, 13.963, 11.745], [3.992, 4.941, 10.965], [6.794, 8.811, 0.368], [8.412, 8.238, 9.623], [13.94, 11.974, 10.295], [10.142, 13.299, 2.472], [8.74, 13.159, 7.792], [1.892, 0.255, 8.342], [9.256, 0.604, 10.805]], "Te": [[10.199, 5.293, 0.512], [12.821, 11.223, 0.274], [10.286, 8.441, 1.849], [6.103, 10.17, 7.189], [3.084, 4.886, 4.013], [11.963, 1.154, 8.142], [2.454, 8.866, 8.451], [12.805, 1.457, 3.339], [11.57, 1.362, 13.623], [3.253, 3.476, 7.838], [10.571, 4.959, 9.219], [12.328, 8.543, 5.345], [9.033, 7.397, 6.063], [6.858, 5.288, 3.353], [13.72, 5.404, 2.948], [7.828, 3.18, 6.921], [13.583, 4.832, 6.608], [7.89, 2.272, 0.056], [13.466, 11.613, 6.384], [6.916, 13.8, 4.642], [2.186, 8.52, 4.629], [5.317, 6.722, 6.893], [2.026, 1.748, 1.569], [8.438, 11.794, 13.462]]}}, "structure_relaxed_by_dft": {"cubic_cell_side_angstrom": 13.936, "positions_angstrom": {"Ge": [[11.606, 13.829, 10.63], [5.765, 7.502, 12.525], [1.727, 2.294, 13.043], [12.894, 8.886, 1.216], [13.923, 0.321, 6.998], [5.013, 12.624, 2.939], [1.757, 5.851, 8.619], [5.218, 4.279, 5.566], [3.566, 0.489, 6.787], [9.724, 3.594, 12.454], [11.193, 4.059, 2.652], [7.636, 5.826, 7.978], [10.276, 11.363, 7.455], [2.734, 13.616, 3.789], [1.557, 10.964, 5.012], [10.477, 7.479, 9.805], [1.609, 3.603, 5.822], [4.334, 2.851, 2.295], [3.913, 3.405, 12.538], [8.664, 3.992, 4.646], [12.966, 3.857, 9.242], [8.305, 12.405, 10.096], [5.252, 9.546, 1.12], [6.629, 12.7, 6.883], [11.737, 5.933, 12.602], [3.552, 9.535, 10.572], [1.462, 12.521, 12.193], [12.318, 9.887, 10.954], [5.91, 2.035, 12.014], [8.558, 9.45, 7.546], [0.513, 8.245, 10.769], [9.273, 0.343, 12.993], [11.257, 10.368, 3.678], [6.117, 12.622, 13.52], [1.702, 11.678, 8.752], [8.4, 12.097, 2.919], [0.873, 1.39, 4.933], [10.62, 0.828, 4.257], [0.089, 8.086, 3.386], [3.423, 6.881, 13.364], [6.531, 7.792, 4.748], [1.158, 5.524, 0.654], [12.494, 12.454, 2.677], [6.146, 5.022, 10.115]], "S": [[3.381, 12.142, 5.762], [3.458, 11.757, 10.336], [0.931, 0.831, 11.571], [4.587, 4.377, 0.528], [6.743, 2.806, 10.123], [10.59, 11.677, 9.91], [10.578, 7.871, 12.014], [6.208, 13.897, 1.385], [9.415, 11.016, 4.775], [12.028, 8.75, 8.826], [10.66, 4.964, 4.697], [13.509, 7.242, 13.651], [3.694, 8.023, 1.447], [2.285, 8.886, 12.29], [1.466, 11.845, 2.951], [5.619, 8.844, 10.625], [7.216, 5.862, 11.995], [0.073, 3.769, 13.458], [9.221, 2.418, 3.104], [0.559, 5.95, 10.581], [5.774, 10.419, 3.1], [5.325, 0.016, 8.19], [4.419, 11.183, 13.726], [5.588, 13.771, 11.669], [3.932, 4.961, 10.919], [7.038, 8.659, 0.111], [8.413, 8.325, 9.522], [13.928, 11.841, 10.346], [10.287, 13.487, 2.306], [8.688, 13.164, 7.686], [1.843, 0.14, 8.422], [9.199, 0.631, 10.72]], "Te": [[9.848, 5.377, 0.642], [12.82, 11.302, 0.176], [10.468, 8.465, 2.03], [6.063, 10.169, 7.117], [2.95, 4.86, 3.918], [11.829, 1.403, 8.196], [2.072, 8.723, 8.463], [12.991, 1.861, 3.046], [11.509, 1.632, 13.366], [3.049, 3.445, 8.011], [10.436, 4.974, 9.122], [12.472, 8.746, 5.384], [8.986, 7.489, 5.862], [6.758, 5.305, 3.393], [13.645, 5.476, 3.044], [7.77, 3.171, 6.888], [13.675, 5.221, 6.853], [7.718, 2.316, 13.91], [13.303, 11.71, 6.409], [6.805, 13.892, 4.57], [2.35, 8.466, 4.679], [5.187, 6.642, 6.908], [2.582, 1.079, 1.202], [8.566, 11.708, 13.289]]}}, "notes_on_the_results": {"why_null": "Values of tauc_gap_ev that aren't known to be sound are left out. Values of youngs_modulus_gpa, bulk_modulus_gpa and shear_modulus_gpa that aren't known to be sound are left out."}, "run_times": ["melt and quench on a learned NEP in LAMMPS, and an anneal on PET-MAD-S 1.6, 6 runs (100 atoms): 924 to 1,531 s each on 4 vCPUs (AMD EPYC, Intel Xeon).", "r²SCAN+rVV10 relaxation in VASP, 6 runs (100 atoms): 394 to 1,785 s each on 16 vCPUs (AMD EPYC).", "r²SCAN response to a field in VASP, with no result: 99 s on 16 vCPUs (AMD EPYC).", "r²SCAN+rVV10 elastic constants in VASP, 6 runs (100 atoms): 879 to 1,251 s each on 16 vCPUs (AMD EPYC, Intel Xeon).", "HSE06 levels in VASP, 4 runs (100 atoms): 177 to 240 s each on 16 vCPUs (AMD EPYC).", "r²SCAN optical spectrum in VASP, 4 runs (100 atoms): 250 to 822 s each on 16 vCPUs (AMD EPYC, Intel Xeon).", "r²SCAN response to a field in VASP, 3 runs (100 atoms): 1,194 to 2,294 s each on 16 vCPUs (AMD EPYC, Intel Xeon).", "r²SCAN+rVV10 force constants in VASP, 3 runs (100 atoms): 390 to 795 s each on 16 vCPUs (AMD EPYC, Intel Xeon)."]}